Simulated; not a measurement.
{"material": "amorphous Si₉₃La₇ oxynitride with 63% N", "family": "silicate glasses and oxynitrides", "design": {"base": "Si", "second": "La", "second_percent": 7, "third": null, "third_percent": 0, "fourth": null, "fourth_percent": 0, "nitrogen": 63}, "nominal_atomic_percent": {"La": 2.81, "N": 37.74, "O": 22.17, "Si": 37.29}, "method": "One cell of this glass, which learned potentials quenched from the melt and DFT then relaxed. One cell's values scatter about the glass's. Springs kept the hot anions from pairing. So fast a quench leaves more disorder than a real glass has, and the composition may really crystallise or unmix. VASP then calculated the cells in r²SCAN+rVV10 at one k-point, without spin. A cell counts as relaxed if no force is over 0.15 eV/Å. A learned potential proposes how the ions follow a strain or a field, and directions in which it slides are pinned. That can leave one cell's modulus a fifth too high. The moduli are Voigt's averages, an upper bound. Neighbours are counted within 1.32 times the cation's usual distance to its three nearest anions, and their means are over the cations. The mean bond length averages each kind of bond's median. The formation energy is from the elements' crystals and molecules, whose runs had their own cutoff and k-meshes, with no correction. The electrons' responses are plain r²SCAN's. The spectrum is of independent electrons on a finer mesh, with the empty bands raised by HSE06's shift. Tauc's line is fitted where α is 30,000 to 200,000 per cm, and no gap is given where it ends well below the cells' lowest transitions. The index is at 633 nm, from ε∞ in a finite field, with that spectrum's dispersion.", "check_against_measurements": {"summary": "Against measurements on dense films and bulk glasses of oxides and oxynitrides, this method's mean error, and its root-mean-square error in a change, were: density 1% low and 5% (45 cases); Young's modulus 18% low and 21% (29 cases); index 1% high and 3% (34 cases); dielectric constant κ 3% low and 37% (76 cases); Tauc gap 13% low and 23% (31 cases, and 1 with no value). Over amorphous materials of all sorts, they were 1% high and 2% for 50 bond lengths, and 1% high and 13% for 53 coordination numbers. No formation energy or thermal conductivity was compared.", "properties": {"density": {"bar": "met", "least_change_taken_as_resolved": "12%"}, "Young's modulus": {"bar": "missed, with an error in a change of 21% (23% among films), against a bar of 11% and 64% for predicting no change", "least_change_taken_as_resolved": "26%"}, "refractive index": {"bar": "missed, with an error in a change of 4.1% among films, against a bar of 3.5% and 19% for predicting no change", "least_change_taken_as_resolved": "7%"}, "dielectric constant κ": {"bar": "missed, with an error in a change of 37% (45% among films), against a bar of 15% and 90% for predicting no change", "least_change_taken_as_resolved": "57%"}, "Tauc gap": {"bar": "missed, with an error in a change of 23%, against a bar of 9% and 39% for predicting no change", "least_change_taken_as_resolved": "26%"}, "mean bond length": {"bar": "missed, with an error in a change of 2.7% among films, against a bar of 2% and 22% for predicting no change", "least_change_taken_as_resolved": "4%"}, "mean coordination number": {"bar": "missed, with an error in a change of 13% (15% among films), against a bar of 10% and 69% for predicting no change", "least_change_taken_as_resolved": "17%"}}}, "atoms_in_the_cell": {"La": 3, "N": 39, "O": 22, "Si": 38}, "density_g_per_cm3": 3.198, "youngs_modulus_gpa": 161.032, "mean_coordination": 4.171, "mean_bond_length_angstrom": 1.813, "formation_energy_ev_per_atom": -1.727, "static_dielectric_constant": 8.255, "refractive_index": 1.897, "tauc_gap_ev": 4.513, "bulk_modulus_gpa": 118.103, "shear_modulus_gpa": 63.261, "electronic_dielectric_constant": 3.515, "hse06_gap_between_levels_at_gamma_ev": 4.504, "failures": [], "structure_from_the_learned_potential": {"cubic_cell_side_angstrom": 10.75, "positions_angstrom": {"La": [[9.689, 8.684, 5.032], [9.133, 5.283, 3.41], [2.964, 9.15, 6.347]], "N": [[6.551, 3.541, 6.212], [2.175, 3.601, 3.63], [7.691, 6.608, 1.983], [5.039, 9.771, 4.32], [8.442, 4.928, 7.885], [2.97, 0.777, 3.959], [10.38, 3.781, 9.695], [10.038, 10.374, 6.683], [7.372, 1.128, 7.529], [6.405, 0.741, 10.631], [0.494, 6.576, 4.555], [7.539, 9.679, 6.055], [9.643, 7.565, 8.22], [0.433, 6.522, 10.361], [10.556, 2.289, 7.332], [9.198, 10.511, 0.73], [5.729, 7.44, 5.629], [3.03, 2.769, 5.89], [2.229, 3.977, 0.627], [7.024, 3.372, 9.073], [0.591, 1.504, 5.098], [3.342, 7.435, 4.327], [1.402, 9.125, 4.346], [3.194, 0.213, 10.549], [2.089, 0.494, 7.458], [1.072, 9.127, 0.386], [0.301, 5.806, 7.401], [5.315, 7.43, 2.877], [3.137, 9.488, 2.234], [8.595, 9.966, 8.9], [5.693, 1.764, 4.717], [5.69, 5.624, 7.859], [0.377, 0.888, 9.624], [8.524, 2.007, 5.127], [4.715, 4.824, 4.491], [2.273, 2.48, 8.986], [0.133, 4.995, 1.829], [8.685, 5.061, 0.032], [1.881, 8.032, 8.303]], "O": [[6.815, 9.371, 1.563], [7.056, 7.927, 8.018], [4.615, 1.463, 7.909], [4.338, 3.953, 9.325], [3.634, 8.401, 10.538], [7.522, 8.527, 3.846], [10.213, 8.262, 1.977], [7.957, 7.684, 10.393], [7.057, 3.604, 3.467], [2.399, 5.319, 5.873], [9.481, 3.012, 2.888], [8.657, 1.673, 9.767], [10.54, 4.177, 5.355], [7.647, 1.032, 2.504], [4.486, 8.077, 7.963], [4.969, 0.722, 2.131], [6.053, 5.82, 10.572], [4.323, 2.459, 0.416], [3.602, 6.191, 9.513], [0.651, 0.055, 2.406], [1.762, 7.13, 2.177], [8.808, 6.541, 5.754]], "Si": [[8.641, 4.08, 9.389], [8.19, 2.286, 3.408], [4.756, 0.663, 3.766], [0.409, 2.551, 8.9], [10.576, 9.797, 1.404], [1.566, 4.169, 2.078], [4.999, 5.396, 9.415], [0.51, 7.064, 8.631], [2.74, 9.488, 0.562], [6.466, 8.966, 5.062], [4.864, 6.568, 4.359], [8.399, 10.494, 7.233], [0.469, 0.775, 6.728], [8.321, 8.296, 8.966], [2.082, 2.094, 4.577], [6.895, 7.969, 2.428], [7.554, 6.264, 0.365], [1.96, 10.3, 3.264], [4.773, 0.957, 0.51], [3.31, 7.695, 9.112], [3.155, 4.229, 4.977], [7.503, 0.058, 1.173], [4.177, 8.624, 3.257], [0.68, 7.515, 0.999], [0.771, 5.497, 5.821], [9.513, 0.289, 9.879], [7.085, 1.658, 9.193], [3.242, 3.296, 10.304], [5.801, 7.225, 7.338], [2.065, 0.715, 9.321], [9.345, 6.177, 7.23], [1.68, 7.477, 3.809], [6.845, 4.364, 7.643], [10.447, 5.016, 0.17], [7.01, 1.878, 6.048], [10.102, 2.619, 5.671], [5.901, 3.541, 4.639], [3.224, 1.959, 7.406]]}}, "structure_relaxed_by_dft": {"cubic_cell_side_angstrom": 10.734, "positions_angstrom": {"La": [[9.679, 8.668, 5.008], [9.121, 5.276, 3.412], [2.985, 9.133, 6.322]], "N": [[6.535, 3.534, 6.198], [2.172, 3.61, 3.622], [7.688, 6.591, 1.99], [5.033, 9.759, 4.315], [8.43, 4.919, 7.873], [2.97, 0.785, 3.955], [10.366, 3.776, 9.676], [10.029, 10.338, 6.671], [7.365, 1.126, 7.522], [6.391, 0.752, 10.615], [0.491, 6.573, 4.553], [7.533, 9.687, 6.036], [9.624, 7.562, 8.205], [0.432, 6.521, 10.346], [10.53, 2.268, 7.319], [9.178, 10.5, 0.736], [5.735, 7.427, 5.622], [3.019, 2.778, 5.887], [2.203, 3.99, 0.606], [7.011, 3.367, 9.059], [0.593, 1.504, 5.088], [3.342, 7.43, 4.321], [1.407, 9.113, 4.358], [3.193, 0.208, 10.525], [2.092, 0.492, 7.439], [1.065, 9.119, 0.39], [0.303, 5.801, 7.392], [5.314, 7.419, 2.869], [3.119, 9.476, 2.233], [8.581, 9.956, 8.897], [5.675, 1.768, 4.707], [5.674, 5.613, 7.842], [0.374, 0.889, 9.612], [8.512, 2.004, 5.116], [4.711, 4.818, 4.473], [2.271, 2.471, 8.967], [0.132, 5.012, 1.828], [8.674, 5.047, 0.032], [1.876, 8.029, 8.291]], "O": [[6.79, 9.358, 1.556], [7.038, 7.929, 8.011], [4.619, 1.446, 7.881], [4.339, 3.932, 9.311], [3.632, 8.379, 10.527], [7.516, 8.518, 3.833], [10.197, 8.254, 1.998], [7.955, 7.667, 10.387], [7.058, 3.592, 3.45], [2.404, 5.332, 5.863], [9.497, 3.0, 2.883], [8.649, 1.679, 9.753], [10.524, 4.173, 5.351], [7.639, 1.018, 2.516], [4.476, 8.06, 7.954], [4.966, 0.705, 2.124], [6.039, 5.814, 10.561], [4.29, 2.457, 0.444], [3.585, 6.166, 9.492], [0.635, 0.061, 2.421], [1.771, 7.117, 2.179], [8.79, 6.522, 5.735]], "Si": [[8.627, 4.064, 9.376], [8.197, 2.279, 3.402], [4.746, 0.661, 3.759], [0.399, 2.544, 8.882], [10.556, 9.789, 1.405], [1.559, 4.173, 2.068], [4.993, 5.381, 9.4], [0.505, 7.059, 8.622], [2.736, 9.472, 0.562], [6.462, 8.96, 5.054], [4.856, 6.561, 4.349], [8.394, 10.48, 7.226], [0.474, 0.757, 6.71], [8.306, 8.288, 8.96], [2.077, 2.101, 4.568], [6.887, 7.956, 2.414], [7.543, 6.245, 0.373], [1.952, 10.292, 3.273], [4.758, 0.954, 0.507], [3.299, 7.676, 9.101], [3.153, 4.231, 4.972], [7.483, 0.061, 1.17], [4.175, 8.614, 3.241], [0.679, 7.499, 1.007], [0.769, 5.491, 5.816], [9.501, 0.292, 9.874], [7.072, 1.658, 9.181], [3.227, 3.29, 10.285], [5.793, 7.213, 7.329], [2.057, 0.701, 9.299], [9.329, 6.171, 7.219], [1.685, 7.467, 3.81], [6.835, 4.355, 7.627], [10.439, 5.009, 0.167], [6.997, 1.867, 6.038], [10.083, 2.614, 5.66], [5.892, 3.537, 4.623], [3.223, 1.952, 7.393]]}}, "run_times": ["melt and quench on the learned potential PET-MAD-S 1.6 (with VASP's single points, to correct its pressure), 6 runs (97 to 102 atoms): 6,657 to 8,002 s each on 4 vCPUs (AMD EPYC).", "r²SCAN+rVV10 relaxation in VASP, 6 runs (97 to 102 atoms): 304 to 510 s each on 16 vCPUs (AMD EPYC, Intel Xeon).", "r²SCAN response to a field in VASP, 4 runs (97 to 102 atoms): 1,018 to 2,304 s each on 16 vCPUs (AMD EPYC).", "r²SCAN+rVV10 force constants in VASP, 4 runs (97 to 102 atoms): 470 to 666 s each on 16 vCPUs (AMD EPYC, Intel Xeon).", "r²SCAN+rVV10 elastic constants in VASP, 6 runs (97 to 102 atoms): 577 to 1,621 s each on 16 vCPUs (AMD EPYC, Intel Xeon).", "HSE06 levels in VASP, 4 runs (97 to 102 atoms): 163 to 215 s each on 16 vCPUs (AMD EPYC).", "r²SCAN optical spectrum in VASP, 4 runs (97 to 102 atoms): 380 to 627 s each on 16 vCPUs (AMD EPYC, Intel Xeon)."]}